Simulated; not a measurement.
{"formula": "AgInSe2", "space_group": "I-42d", "property": "point defect", "of": {"defect": "Sr on Ag's site"}, "method": {"name": "HSE06 supercell at one k-point, with the atoms held where r²SCAN+rVV10 left them after a search in PBEsol, and corrected for its size", "program": "VASP 6.6.1, with our DFT code for the band gap and the permittivities, and pydefect 0.10.1 for the correction", "known_error": "Twenty donors' levels were 0.13 eV from measured ones on average, but the eight deeper than 0.1 eV were 0.3 off and the worst 1.2."}, "notes": ["Charges from +1 to −1 were calculated, in a supercell of 48 atoms whose images lie 11.3 Å apart. There, at one mean-value k-point, away from Γ, VASP relaxed seven defect structures with PBEsol, and then, with r²SCAN+rVV10, the best at each charge that the defect held. A relaxation stops, often at its first step in the second functional, once it is predicted to gain under 4 meV more in the first or 8 meV in the second, and that gain is counted. One that runs out of steps may have up to 50 meV left. The size correction (after Kumagai and Oba) uses a static permittivity of 10.5 to 11.1 by axis, from our DFT code's perturbation theory with r²SCAN. That functional gives this crystal a direct gap of only 0.41 eV, so the permittivity is a rough one, from a coarse k-mesh that avoids the points of high symmetry.", "A DX centre isn't ruled out, since the search has missed that deep state of charge −1 in other such donors. Only the nearest neighbours are listed, so longer bonds may be left out.", "A shallow level's depth isn't the hybrid's own, since the model takes its mass and permittivity from the study in r²SCAN.", "The remaining notes are on the crystal's structure and ground state.", "r²SCAN+rVV10 puts Cu's and Ag's filled d levels too high, so such a compound's gap is typically 0.6 to 1.1 eV too narrow, and can close."], "caution": "Some of these results are doubtful; see the notes after them.", "values": {"host_band_gap_eV": 0.93, "stable_charges": [1, 0], "further_charges_may_be_stable": true, "transition_levels": [{"charges": "+1/0", "above_valence_band_eV": 0.92, "below_conduction_band_eV": 0.01, "kind": "shallow donor"}]}, "structure": {"cell": {"a": 6.117, "c": 11.803}, "sites": [["Ag", "4a", 0, 0, 0], ["In", "4b", 0, 0, 0.5], ["Se", "8d", 0.2555, 0.25, 0.125]], "relaxed_in": "r²SCAN+rVV10", "starting_structure": "a measured one from the Crystallography Open Database"}, "ground_state": {"method": "r²SCAN+rVV10", "program": "our DFT code", "energy_above_hull_meV_per_atom": 0, "magnetic_order": "none"}, "notes_on_the_results": {"notes": ["VASP then ran HSE06 on two of the defect's structures and on the perfect cell, with the atoms held. Those are the states that were stable in r²SCAN or might become so, and the hybrid hasn't tested any other charge. The valence-band top is the perfect cell's highest level, moved by r²SCAN's step from its k-point to the true top, and the gap of 0.9 eV is HSE06's by our DFT code.", "As the Fermi level rises through the gap, the defect's charge goes from +1 to 0. (+1/0) is shallow: no deeper state of its electron was found, and a hydrogen-like model with a calculated band mass of 0.09 free-electron masses binds it by roughly 0.011 eV. No negative state was found to be stable in the gap.", "Counting from the valence-band top, the study from r²SCAN+rVV10's energies, in the same gap, has (+1/0) shallow, about 0.011 eV from the conduction-band bottom by a hydrogen-like model.", "At a charge of +1, it has 4 Se at 2.92 Å, where Ag had 4 Se at 2.64 Å.", "In HSE06 some of the charge is in a band at a charge of 0, so that state is left out.", "These further numbers aren't settled. A state at a charge of 0 isn't counted, since some of the charge is in a band. If it is counted, then by HSE06's own states, at +1 and 0, (+1/0) lies 0.85 eV inside the conduction band. The energy of so spread an electron depends on the cell. At its one k-point, the perfect crystal's lowest empty level lies 1.06 eV above the conduction-band bottom, and the electron gains up to 0.10 eV by exchange with itself."]}, "run_times": {"this_property": ["Our DFT code, r²SCAN single point, 2 runs (8 atoms): 8 s (75 k-points) and 14 s (200 k-points) on 4 vCPUs.", "Our DFT code, r²SCAN single point with band energies, 3 runs (8 atoms, 5×5×5 k-mesh): from 10 s (bands at 3 k-points) to 20 s (bands at 70 k-points) on 4 vCPUs (AMD EPYC), summing to 40 s.", "Our DFT code, HSE06 single point, 2 runs (8 atoms, 75 k-points): 35 to 37 s each on 16 vCPUs (AMD EPYC).", "Our DFT code, r²SCAN DFPT permittivity and Born charges with their ground state (8 atoms, 75 k-points): 2.3 min on 16 vCPUs (AMD EPYC).", "Our DFT code, r²SCAN DFPT Γ-point phonons with their ground state (8 atoms, 75 k-points): 11 min on 16 vCPUs (AMD EPYC).", "pydefect, finite-size charge corrections, 7 runs: 1 to 3 s each on 4 vCPUs, summing to 15 s.", "Its runs, timed or not, include those on the perfect crystal, and the semilocal search for the defect's structures."]}}